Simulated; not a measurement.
{"material": "Mo₂C on GaAs(110)", "family": "semiconductors under one contact", "design": {"semiconductor": "GaAs", "face": "(110)", "contact": "Mo2C"}, "name": "Mo₂C on GaAs(110)", "semiconductor": "GaAs", "semiconductor_face": "(110)", "contact": "Mo2C", "contact_structure": "ζ-Fe₂N type", "contact_space_group": "Pbcn", "spin": "none, so any magnetic order is left out", "terminating_element": null, "segregated_element": null, "method": "Periodic cells of alternating semiconductor and contact, each with two interfaces and its own orientation of the contact, which takes the strain. The learned potential PET-MAD chose each cell's endings and arrangement. Our DFT code then relaxed all but the semiconductor's middle in r²SCAN (PAW, 480 eV). A barrier joins r²SCAN's Fermi level to the bulk's HSE06 band edges through the electrostatic potential in that middle, with spin–orbit coupling in the valence edge. It and the interface energy are means of the cell's two interfaces. The interface energy is against the bulk semiconductor and the strained contact, whose strain energy is the learned potential's, at the chemical potentials given, which are in the middle of any range that is left free, and against the pure element for any added atoms. That with no reservoir has each cell at the potentials that favour it least, of those that the two crystals allow. A relaxation has settled once its forces are under 0.12 eV/Å and the next step promises under 0.03 eV, or once they are under 0.35 eV/Å and two steps have gained under 0.03 eV.", "check_against_measurements": {"summary": "The calculated electron barriers were compared with 84 published values, for cleanly laid metals and a few silicides on 16 semiconductors, and their difference between two semiconductors under one contact was 0.42 eV off (root mean square), or 0.38 eV without two partly finished cases. Diamond, SiC, GaN and ZnO were then set aside, as their barriers had been 0.6 to 1.2 eV off in separate checks of changing the contact, and on the other eleven it was 0.30 eV off, against 0.58 eV for predicting none, with barriers that were 0.16 eV too low on average, and nearly 0.4 eV on ZnS, ZnTe and CdTe. The difference between two contacts on one III–V crystal was worse than predicting none, and so was that between two nitrides or other such compounds on Si or Ge. On Ge, counting a later comparison, six of the seven contacts that were calculated under 0.35 eV measure 0.49 to 0.60. The ordered alloys, InAs, GaSb, AlSb, AlP, BP, BAs, BeTe, CdSe, the polar faces of CdS, compound contacts on any of these but Si and Ge, hole barriers, interface energies and the effect of changing the face are unchecked.", "properties": {"electron barrier": {"bar": "missed, with an error in a change of 0.42 eV, against a bar of 0.40 and 1.50 for predicting no change, once two partly finished cases are counted", "least_change_taken_as_resolved": "0.45 eV"}}, "failed": {"a barrier's change between two contacts on one III–V crystal": "an error in a change of 0.22 eV, against a bar of 0.40 and 0.17 for predicting no change", "a barrier's change between two nitrides or other such compounds on Si or Ge": "an error in a change of 0.36 eV, against a bar of 0.40 and 0.26 for predicting no change"}}, "notes": ["arsenic's chemical potential is against its layers as r²SCAN relaxed them, which lie much further apart than in grey arsenic", "every interface is clean and at 0 K; the search lets the outer 3 to 4 Å of each crystal mix, which for a reactive metal can take up most or all of the contact, as that may be only 11 Å thick", "the search is short and can miss the lowest arrangement, and the barriers have no image lowering or band bending", "the k-mesh is shifted to leave out the zone's centre, so states at a band's very edge aren't sampled; a negative barrier means that the Fermi level lies in the band, and its size is rough", "VASP supplied the band edges' small steps from the k-mesh to the true extrema, and the spin–orbit shift"], "caution": "Some of these results are doubtful; see the notes after them.", "electron_barrier_eV": 0.31, "hole_barrier_eV": 0.91, "hse06_band_gap_eV": 1.23, "interface_energy_J_per_m2": 1.77, "interface_energy_with_no_reservoir_J_per_m2": 2.0, "values_are": "means over the cells", "cells_without_a_result": 0, "barrier_standard_error_eV": 0.1, "barrier_standard_error_is": "from the 0.14 eV by which such a contact's cells usually scatter", "chemical_potentials_against_the_elements_eV": {"Ga": -0.45, "As": -0.45, "Mo": -0.13, "C": -0.26}, "cells": [{"contact_face": "(100)", "contact_strains_percent": [2.6, -6.3], "area_angstrom2": 91.0, "formula": "C30As55Ga52Mo72", "electron_barrier_eV": 0.22, "hole_barrier_eV": 1.01, "interface_energy_J_per_m2": 1.72, "k_mesh": [6, 2, 1], "largest_force_eV_per_angstrom": 0.109, "relaxation_settled": true, "thickest_mixed_layer_angstrom": 0.0, "contact_atoms": 102, "contact_atoms_over_3.6_angstrom_from_the_semiconductors": 67, "structure_from_the_learned_potential": {"lattice_angstrom": [[0.0, 5.671, 0.0], [-16.039, 0.0, 0.0], [-4.396, -2.164, 40.688]], "species": ["Mo", "Mo", "Mo", "Mo", "Mo", "Mo", "Mo", "Mo", "Mo", "Mo", "Mo", "Mo", "C", "C", "C", "C", "C", "C", "Mo", "Mo", "Mo", "Mo", "Mo", "Mo", "Mo", "Mo", "Mo", "Mo", "Mo", "Mo", "As", "As", "Ga", "As", "As", "Ga", "Ga", "Ga", "As", "As", "Ga", "As", "As", "As", "Ga", "Ga", "Ga", "Ga", "Ga", "Ga", "Ga", "As", "As", "As", "As", "Ga", "As", "Ga", "As", "Ga", "As", "Ga", "As", "Ga", "As", "Ga", "As", "Ga", "As", "Ga", "As", "Ga", "As", "Ga", "As", "Ga", "As", "Ga", "As", "Ga", "As", "Ga", "As", "Ga", "As", "Ga", "As", "Ga", "As", "Ga", "As", "Ga", "As", "Ga", "As", "Ga", "As", "Ga", "As", "Ga", "As", "Ga", "As", "Ga", "As", "Ga", "As", "Ga", "As", "Ga", "As", "As", "As", "As", "Ga", "As", "Ga", "Ga", "Ga", "Ga", "Ga", "As", "Ga", "Ga", "As", "As", "As", "Ga", "As", "As", "Ga", "Ga", "As", "As", "As", "Ga", "As", "Mo", "Mo", "Mo", "Mo", "Mo", "Mo", "Mo", "Mo", "Mo", "Mo", "Mo", "Mo", "C", "C", "C", "C", "C", "C", "Mo", "Mo", "Mo", "Mo", "Mo", "Mo", "Mo", "Mo", "Mo", "Mo", "Mo", "Mo", "C", "C", "C", "C", "C", "C", "Mo", "Mo", "Mo", "Mo", "Mo", "Mo", "Mo", "Mo", "Mo", "Mo", "Mo", "Mo", "C", "C", "C", "C", "C", "C", "Mo", "Mo", "Mo", "Mo", "Mo", "Mo", "Mo", "Mo", "Mo", "Mo", "Mo", "Mo", "C", "C", "C", "C", "C", "C"], "cartesian_positions_angstrom": [[-8.166, 4.198, -16.679], [-0.185, 5.631, -16.679], [-13.513, 4.173, -16.671], [-5.51, 5.633, -16.679], [-8.153, 1.357, -16.744], [-2.813, 4.225, -16.674], [-10.818, 5.587, -16.653], [-0.15, 2.774, -16.709], [-10.801, 2.723, -16.682], [-2.813, 1.427, -16.702], [-13.515, 1.333, -16.659], [-5.486, 2.802, -16.66], [-12.566, 5.552, -15.48], [-4.575, 4.27, -15.473], [-15.28, 4.233, -15.46], [-1.953, 5.639, -15.445], [-9.914, 4.188, -15.413], [-7.26, 5.601, -15.422], [-6.44, 1.63, -14.564], [-14.441, 2.595, -14.485], [-11.714, 3.989, -14.304], [-0.997, 4.119, -14.318], [-3.719, 5.818, -14.306], [-8.89, 2.809, -14.265], [-0.953, 1.376, -14.278], [-9.002, 5.735, -14.287], [-3.673, 2.864, -14.268], [-11.679, 1.28, -14.236], [-14.266, 5.546, -14.163], [-6.273, 4.294, -14.07], [-0.048, 5.488, -12.402], [-15.895, 2.8, -12.371], [-5.389, 2.084, -12.325], [-8.134, 4.444, -12.314], [-12.43, 5.263, -12.293], [-13.115, 2.341, -12.282], [-10.107, 1.979, -12.247], [-2.426, 2.013, -12.202], [-4.385, 4.525, -12.244], [-6.022, 1.344, -10.081], [-8.036, 5.568, -10.098], [-13.907, 1.588, -9.972], [-9.995, 1.357, -9.942], [-2.127, 1.366, -9.902], [-15.995, 5.899, -9.981], [-4.077, 5.549, -9.936], [-12.049, 5.739, -9.859], [-6.034, 2.776, -8.034], [-9.98, 2.848, -7.987], [-2.014, 2.876, -7.981], [-14.03, 2.905, -7.955], [0.006, 4.298, -8.09], [-7.986, 4.24, -8.046], [-11.999, 4.224, -7.991], [-4.052, 4.18, -7.972], [-12.029, 0.0, -6.015], [-14.034, 1.418, -6.015], [-8.019, 0.0, -6.015], [-10.024, 1.418, -6.015], [-4.01, 0.0, -6.015], [-6.015, 1.418, -6.015], [0.0, 0.0, -6.015], [-2.005, 1.418, -6.015], [-10.024, 2.835, -4.01], [-12.029, 4.253, -4.01], [-6.015, 2.835, -4.01], [-8.019, 4.253, -4.01], [-2.005, 2.835, -4.01], [-4.01, 4.253, -4.01], [-14.034, 2.835, -4.01], [0.0, 4.253, -4.01], [-8.019, 0.0, -2.005], [-10.024, 1.418, -2.005], [-4.01, 0.0, -2.005], [-6.015, 1.418, -2.005], [0.0, 0.0, -2.005], [-2.005, 1.418, -2.005], [-12.029, 0.0, -2.005], [-14.034, 1.418, -2.005], [-6.015, 2.835, 0.0], [-8.019, 4.253, 0.0], [-2.005, 2.835, 0.0], [-4.01, 4.253, 0.0], [-14.034, 2.835, 0.0], [0.0, 4.253, 0.0], [-10.024, 2.835, 0.0], [-12.029, 4.253, 0.0], [-4.01, 0.0, 2.005], [-6.015, 1.418, 2.005], [0.0, 0.0, 2.005], [-2.005, 1.418, 2.005], [-12.029, 0.0, 2.005], [-14.034, 1.418, 2.005], [-8.019, 0.0, 2.005], [-10.024, 1.418, 2.005], [-2.005, 2.835, 4.01], [-4.01, 4.253, 4.01], [-14.034, 2.835, 4.01], [0.0, 4.253, 4.01], [-10.024, 2.835, 4.01], [-12.029, 4.253, 4.01], [-6.015, 2.835, 4.01], [-8.019, 4.253, 4.01], [0.0, 0.0, 6.015], [-2.005, 1.418, 6.015], [-12.029, 0.0, 6.015], [-14.034, 1.418, 6.015], [-8.019, 0.0, 6.015], [-10.024, 1.418, 6.015], [-4.01, 0.0, 6.015], [-6.015, 1.418, 6.015], [-4.0, 4.13, 7.963], [-7.982, 4.192, 7.989], [-0.04, 4.284, 8.045], [-10.032, 2.96, 7.883], [-12.036, 4.346, 8.113], [-14.053, 2.932, 7.984], [-1.986, 2.82, 7.987], [-6.011, 2.734, 8.08], [-3.926, 5.54, 9.883], [-8.151, 5.585, 9.944], [-9.879, 1.587, 9.835], [-11.976, 0.348, 9.984], [-0.04, 5.723, 10.02], [-14.13, 1.508, 9.974], [-5.999, 1.08, 9.989], [-2.073, 1.462, 10.023], [-9.148, 2.171, 12.126], [-3.525, 4.747, 12.216], [-6.479, 3.509, 12.225], [-14.55, 2.064, 12.299], [-2.663, 2.27, 12.291], [-15.977, 4.887, 12.344], [-11.838, 3.44, 12.344], [-8.808, 4.987, 12.372], [-5.739, 1.051, 12.45], [-11.744, 0.542, 12.474], [-1.797, 4.778, 14.074], [-4.609, 3.27, 14.073], [-9.97, 3.512, 14.204], [-7.129, 4.966, 14.264], [-9.93, 0.601, 14.272], [-7.332, 2.071, 14.262], [-12.591, 2.017, 14.341], [-15.211, 3.475, 14.355], [-4.249, 0.34, 14.377], [-12.604, 4.889, 14.39], [-15.182, 0.53, 14.418], [-1.678, 1.709, 14.521], [-3.588, 2.0, 15.422], [-6.275, 3.432, 15.428], [-0.947, 3.451, 15.47], [-9.022, 2.078, 15.464], [-11.649, 3.478, 15.541], [-14.313, 2.027, 15.591], [-10.686, 4.929, 16.663], [-5.31, 4.851, 16.644], [-0.011, 4.907, 16.698], [-8.031, 0.618, 16.678], [-13.37, 0.595, 16.753], [-2.702, 3.442, 16.655], [-2.7, 0.6, 16.765], [-5.335, 2.017, 16.658], [-8.023, 3.453, 16.687], [-10.712, 2.056, 16.712], [-13.402, 3.45, 16.763], [-16.058, 2.071, 16.785], [-11.625, 0.619, 17.94], [-0.946, 0.604, 17.964], [-6.279, 0.602, 17.87], [-8.952, 4.884, 17.896], [-14.328, 4.878, 17.957], [-3.622, 4.835, 17.938], [-9.884, 3.445, 19.104], [-15.256, 3.436, 19.153], [-4.56, 3.4, 19.097], [-12.568, 2.059, 19.135], [-1.892, 2.046, 19.135], [-7.217, 2.06, 19.075], [-12.572, 4.897, 19.182], [-1.894, 4.868, 19.173], [-7.227, 4.901, 19.137], [-9.888, 0.605, 19.141], [-15.261, 0.588, 19.193], [-4.559, 0.591, 19.133], [-11.621, 3.455, 20.351], [-0.952, 3.431, 20.378], [-6.294, 3.453, 20.329], [-8.948, 2.049, 20.333], [-14.315, 2.037, 20.363], [-3.626, 2.023, 20.36], [-8.015, 0.6, 21.516], [-13.37, 0.598, 21.549], [-2.67, 0.587, 21.563], [-10.684, 4.893, 21.558], [-16.042, 4.875, 21.561], [-5.358, 4.887, 21.544], [-10.684, 2.062, 21.574], [-16.047, 2.032, 21.614], [-5.356, 2.072, 21.583], [-8.022, 3.453, 21.575], [-13.36, 3.421, 21.595], [-2.684, 3.418, 21.6], [-11.628, 0.632, 22.765], [-0.934, 0.587, 22.81], [-6.294, 0.639, 22.754], [-8.957, 4.889, 22.785], [-14.308, 4.851, 22.764], [-3.621, 4.861, 22.775]]}, "structure_relaxed_in_r2scan": {"lattice_angstrom": [[0.0, 5.671, 0.0], [-16.039, 0.0, 0.0], [-4.378, -2.215, 40.675]], "species": ["Mo", "Mo", "Mo", "Mo", "Mo", "Mo", "Mo", "Mo", "Mo", "Mo", "Mo", "Mo", "C", "C", "C", "C", "C", "C", "Mo", "Mo", "Mo", "Mo", "Mo", "Mo", "Mo", "Mo", "Mo", "Mo", "Mo", "Mo", "As", "As", "Ga", "As", "As", "Ga", "Ga", "Ga", "As", "As", "Ga", "As", "As", "As", "Ga", "Ga", "Ga", "Ga", "Ga", "Ga", "Ga", "As", "As", "As", "As", "Ga", "As", "Ga", "As", "Ga", "As", "Ga", "As", "Ga", "As", "Ga", "As", "Ga", "As", "Ga", "As", "Ga", "As", "Ga", "As", "Ga", "As", "Ga", "As", "Ga", "As", "Ga", "As", "Ga", "As", "Ga", "As", "Ga", "As", "Ga", "As", "Ga", "As", "Ga", "As", "Ga", "As", "Ga", "As", "Ga", "As", "Ga", "As", "Ga", "As", "Ga", "As", "Ga", "As", "Ga", "As", "As", "As", "As", "Ga", "As", "Ga", "Ga", "Ga", "Ga", "Ga", "As", "Ga", "Ga", "As", "As", "As", "Ga", "As", "As", "Ga", "Ga", "As", "As", "As", "Ga", "As", "Mo", "Mo", "Mo", "Mo", "Mo", "Mo", "Mo", "Mo", "Mo", "Mo", "Mo", "Mo", "C", "C", "C", "C", "C", "C", "Mo", "Mo", "Mo", "Mo", "Mo", "Mo", "Mo", "Mo", "Mo", "Mo", "Mo", "Mo", "C", "C", "C", "C", "C", "C", "Mo", "Mo", "Mo", "Mo", "Mo", "Mo", "Mo", "Mo", "Mo", "Mo", "Mo", "Mo", "C", "C", "C", "C", "C", "C", "Mo", "Mo", "Mo", "Mo", "Mo", "Mo", "Mo", "Mo", "Mo", "Mo", "Mo", "Mo", "C", "C", "C", "C", "C", "C"], "cartesian_positions_angstrom": [[-8.161, 4.237, -16.658], [-0.182, 5.691, -16.682], [-13.522, 4.239, -16.705], [-5.532, 5.664, -16.669], [-8.137, 1.392, -16.746], [-2.819, 4.323, -16.716], [-10.829, 5.595, -16.685], [-0.122, 2.824, -16.726], [-10.796, 2.754, -16.656], [-2.817, 1.5, -16.647], [-13.489, 1.393, -16.647], [-5.45, 2.848, -16.666], [-12.553, 5.595, -15.485], [-4.551, 4.325, -15.471], [-15.262, 4.309, -15.482], [-1.921, 5.686, -15.433], [-9.902, 4.227, -15.412], [-7.242, 5.606, -15.39], [-6.536, 1.689, -14.57], [-14.49, 2.658, -14.496], [-11.742, 4.014, -14.335], [-0.939, 4.229, -14.327], [-3.69, 5.821, -14.273], [-8.918, 2.839, -14.247], [-0.95, 1.421, -14.225], [-9.024, 5.768, -14.285], [-3.695, 2.823, -14.383], [-11.676, 1.338, -14.278], [-14.236, 5.592, -14.149], [-6.213, 4.308, -14.035], [-0.004, 5.532, -12.386], [-15.893, 2.844, -12.324], [-5.446, 2.073, -12.359], [-8.199, 4.443, -12.326], [-12.423, 5.25, -12.306], [-13.126, 2.348, -12.306], [-10.09, 1.896, -12.257], [-2.574, 1.909, -12.243], [-4.292, 4.464, -12.212], [-6.006, 1.325, -10.084], [-8.022, 5.544, -10.11], [-13.898, 1.606, -9.978], [-9.988, 1.333, -9.929], [-2.142, 1.377, -9.917], [-15.993, 5.932, -9.966], [-4.067, 5.523, -9.93], [-12.056, 5.728, -9.868], [-6.032, 2.756, -8.057], [-9.981, 2.838, -8.005], [-2.017, 2.875, -7.997], [-14.034, 2.91, -7.962], [-0.002, 4.311, -8.075], [-7.983, 4.229, -8.032], [-12.0, 4.221, -7.98], [-4.054, 4.172, -7.947], [-12.029, 0.0, -6.015], [-14.034, 1.418, -6.015], [-8.019, 0.0, -6.015], [-10.024, 1.418, -6.015], [-4.01, 0.0, -6.015], [-6.015, 1.418, -6.015], [0.0, 0.0, -6.015], [-2.005, 1.418, -6.015], [-10.024, 2.835, -4.01], [-12.029, 4.253, -4.01], [-6.015, 2.835, -4.01], [-8.019, 4.253, -4.01], [-2.005, 2.835, -4.01], [-4.01, 4.253, -4.01], [-14.034, 2.835, -4.01], [0.0, 4.253, -4.01], [-8.019, 0.0, -2.005], [-10.024, 1.418, -2.005], [-4.01, 0.0, -2.005], [-6.015, 1.418, -2.005], [0.0, 0.0, -2.005], [-2.005, 1.418, -2.005], [-12.029, 0.0, -2.005], [-14.034, 1.418, -2.005], [-6.015, 2.835, 0.0], [-8.019, 4.253, 0.0], [-2.005, 2.835, 0.0], [-4.01, 4.253, 0.0], [-14.034, 2.835, 0.0], [0.0, 4.253, 0.0], [-10.024, 2.835, 0.0], [-12.029, 4.253, 0.0], [-4.01, 0.0, 2.005], [-6.015, 1.418, 2.005], [0.0, 0.0, 2.005], [-2.005, 1.418, 2.005], [-12.029, 0.0, 2.005], [-14.034, 1.418, 2.005], [-8.019, 0.0, 2.005], [-10.024, 1.418, 2.005], [-2.005, 2.835, 4.01], [-4.01, 4.253, 4.01], [-14.034, 2.835, 4.01], [0.0, 4.253, 4.01], [-10.024, 2.835, 4.01], [-12.029, 4.253, 4.01], [-6.015, 2.835, 4.01], [-8.019, 4.253, 4.01], [0.0, 0.0, 6.015], [-2.005, 1.418, 6.015], [-12.029, 0.0, 6.015], [-14.034, 1.418, 6.015], [-8.019, 0.0, 6.015], [-10.024, 1.418, 6.015], [-4.01, 0.0, 6.015], [-6.015, 1.418, 6.015], [-4.012, 4.129, 7.957], [-7.978, 4.193, 7.973], [-0.05, 4.27, 8.013], [-10.041, 2.968, 7.898], [-12.04, 4.37, 8.11], [-14.052, 2.94, 7.979], [-1.999, 2.804, 8.004], [-6.013, 2.713, 8.11], [-3.92, 5.517, 9.908], [-8.117, 5.587, 9.938], [-9.872, 1.59, 9.844], [-11.997, 0.38, 10.002], [-0.033, 5.674, 10.012], [-14.164, 1.524, 9.947], [-5.98, 1.109, 10.035], [-2.058, 1.436, 10.018], [-9.174, 2.272, 12.094], [-3.517, 4.715, 12.231], [-6.471, 3.582, 12.182], [-14.612, 2.112, 12.278], [-2.615, 2.272, 12.279], [-15.887, 4.873, 12.335], [-11.94, 3.518, 12.339], [-8.804, 5.005, 12.376], [-5.694, 1.086, 12.496], [-11.845, 0.476, 12.488], [-1.746, 4.841, 14.061], [-4.628, 3.218, 14.057], [-9.975, 3.507, 14.201], [-7.063, 5.003, 14.27], [-9.966, 0.575, 14.224], [-7.403, 2.124, 14.212], [-12.634, 2.071, 14.288], [-15.214, 3.494, 14.367], [-4.216, 0.25, 14.435], [-12.532, 4.932, 14.568], [-15.167, 0.55, 14.392], [-1.682, 1.738, 14.534], [-3.592, 1.993, 15.412], [-6.302, 3.392, 15.384], [-0.942, 3.48, 15.468], [-9.036, 2.06, 15.446], [-11.637, 3.39, 15.555], [-14.32, 2.046, 15.564], [-10.73, 4.901, 16.687], [-5.338, 4.837, 16.581], [0.012, 4.931, 16.688], [-8.032, 0.556, 16.624], [-13.38, 0.594, 16.733], [-2.679, 3.44, 16.644], [-2.704, 0.595, 16.78], [-5.348, 2.01, 16.648], [-8.012, 3.407, 16.712], [-10.669, 2.049, 16.744], [-13.388, 3.421, 16.798], [-16.05, 2.08, 16.789], [-11.618, 0.62, 17.953], [-0.934, 0.581, 17.972], [-6.289, 0.588, 17.842], [-8.942, 4.869, 17.894], [-14.315, 4.872, 17.965], [-3.631, 4.816, 17.918], [-9.867, 3.429, 19.1], [-15.261, 3.424, 19.141], [-4.558, 3.382, 19.068], [-12.554, 2.049, 19.142], [-1.871, 2.055, 19.116], [-7.206, 2.071, 19.056], [-12.551, 4.882, 19.16], [-1.91, 4.862, 19.169], [-7.226, 4.915, 19.142], [-9.869, 0.596, 19.146], [-15.252, 0.591, 19.18], [-4.56, 0.581, 19.114], [-11.61, 3.44, 20.36], [-0.949, 3.429, 20.377], [-6.28, 3.452, 20.315], [-8.933, 2.042, 20.336], [-14.305, 2.036, 20.351], [-3.62, 2.026, 20.338], [-8.012, 0.595, 21.531], [-13.35, 0.596, 21.545], [-2.662, 0.595, 21.565], [-10.663, 4.87, 21.567], [-16.02, 4.875, 21.553], [-5.338, 4.884, 21.532], [-10.683, 2.039, 21.574], [-16.024, 2.039, 21.62], [-5.347, 2.063, 21.571], [-7.995, 3.433, 21.577], [-13.369, 3.414, 21.585], [-2.675, 3.399, 21.607], [-11.614, 0.618, 22.767], [-0.911, 0.577, 22.805], [-6.278, 0.627, 22.754], [-8.932, 4.864, 22.799], [-14.291, 4.852, 22.765], [-3.595, 4.855, 22.763]]}}, {"contact_face": "(001)", "contact_strains_percent": [6.1, -6.3], "area_angstrom2": 113.7, "formula": "C40As68Ga66Mo96", "electron_barrier_eV": 0.41, "hole_barrier_eV": 0.82, "interface_energy_J_per_m2": 1.82, "rough_electron_barriers_at_the_semiconductors_upper_and_lower_faces_from_the_field_in_its_middle_eV": [0.47, 0.35], "k_mesh": [6, 2, 1], "largest_force_eV_per_angstrom": 0.083, "relaxation_settled": true, "thickest_mixed_layer_angstrom": 0.0, "contact_atoms": 136, "contact_atoms_over_3.6_angstrom_from_the_semiconductors": 92, "structure_from_the_learned_potential": {"lattice_angstrom": [[0.0, 5.671, 0.0], [-20.049, 0.0, 0.0], [9.674, 2.766, 41.808]], "species": ["Mo", "Mo", "Mo", "Mo", "Mo", "Mo", "Mo", "Mo", "C", "C", "C", "C", "C", "C", "C", "C", "Mo", "Mo", "Mo", "Mo", "Mo", "Mo", "Mo", "Mo", "Mo", "Mo", "Mo", "Mo", "Mo", "Mo", "Mo", "Mo", "As", "As", "Ga", "Ga", "As", "As", "As", "Ga", "Ga", "As", "As", "Ga", "As", "As", "Ga", "As", "Ga", "As", "Ga", "Ga", "Ga", "As", "Ga", "Ga", "Ga", "Ga", "As", "Ga", "As", "As", "As", "As", "Ga", "As", "Ga", "As", "Ga", "As", "Ga", "As", "Ga", "As", "Ga", "As", "Ga", "As", "Ga", "As", "Ga", "As", "Ga", "As", "Ga", "As", "Ga", "As", "Ga", "As", "Ga", "As", "Ga", "As", "Ga", "As", "Ga", "As", "Ga", "As", "Ga", "As", "Ga", "As", "Ga", "As", "Ga", "As", "Ga", "As", "Ga", "As", "Ga", "As", "Ga", "As", "Ga", "As", "Ga", "As", "Ga", "As", "Ga", "As", "Ga", "As", "Ga", "As", "Ga", "As", "Ga", "As", "Ga", "As", "As", "As", "As", "As", "Ga", "As", "Ga", "Ga", "Ga", "Ga", "As", "Ga", "Ga", "Ga", "Ga", "As", "As", "Ga", "As", "As", "Ga", "As", "Ga", "Ga", "As", "As", "As", "As", "Ga", "Ga", "Ga", "As", "Mo", "Mo", "Mo", "Mo", "Mo", "Mo", "Mo", "Mo", "Mo", "Mo", "Mo", "Mo", "Mo", "Mo", "Mo", "Mo", "C", "C", "C", "C", "C", "C", "C", "C", "Mo", "Mo", "Mo", "Mo", "Mo", "Mo", "Mo", "Mo", "Mo", "Mo", "Mo", "Mo", "Mo", "Mo", "Mo", "Mo", "C", "C", "C", "C", "C", "C", "C", "C", "Mo", "Mo", "Mo", "Mo", "Mo", "Mo", "Mo", "Mo", "Mo", "Mo", "Mo", "Mo", "Mo", "Mo", "Mo", "Mo", "C", "C", "C", "C", "C", "C", "C", "C", "Mo", "Mo", "Mo", "Mo", "Mo", "Mo", "Mo", "Mo", "Mo", "Mo", "Mo", "Mo", "Mo", "Mo", "Mo", "Mo", "C", "C", "C", "C", "C", "C", "C", "C", "Mo", "Mo", "Mo", "Mo", "Mo", "Mo", "Mo", "Mo"], "cartesian_positions_angstrom": [[-11.984, 4.665, -16.602], [-12.006, 1.814, -16.603], [-17.053, 1.814, -16.584], [-1.974, 1.868, -16.592], [-1.978, 4.704, -16.58], [-7.06, 1.896, -16.575], [-7.032, 4.705, -16.576], [-17.032, 4.651, -16.553], [-3.276, 3.288, -15.779], [-13.242, 3.293, -15.698], [-5.808, 0.468, -15.712], [-15.785, 0.376, -15.67], [-0.737, 0.447, -15.636], [-18.258, 3.252, -15.578], [-8.322, 3.388, -15.576], [-10.748, 0.326, -15.562], [-14.542, 1.867, -14.963], [-9.48, 1.832, -14.887], [-4.474, 1.854, -14.899], [-4.558, 4.687, -14.881], [-19.568, 1.862, -14.722], [-19.547, 4.69, -14.713], [-14.451, 4.732, -14.733], [-9.476, 4.698, -14.362], [-2.082, 3.301, -14.089], [-2.151, 0.453, -14.078], [-12.126, 0.414, -14.044], [-6.885, 3.35, -14.042], [-12.046, 3.134, -14.028], [-16.861, 3.15, -14.003], [-17.014, 0.407, -13.988], [-6.947, 0.561, -13.972], [-4.467, 0.355, -12.719], [-4.352, 3.282, -12.694], [-14.188, 2.515, -12.496], [-10.25, 1.922, -12.454], [-18.318, 4.578, -12.366], [-15.511, 4.742, -12.357], [-0.893, 4.755, -12.342], [-0.897, 1.976, -12.236], [-18.404, 1.984, -12.193], [-8.003, 4.719, -12.216], [-11.278, 4.62, -12.19], [-6.636, 2.159, -11.853], [-13.979, 1.494, -10.16], [-9.95, 1.505, -10.044], [-4.011, 5.891, -10.125], [-1.943, 1.509, -10.005], [-11.936, 5.762, -10.036], [-18.039, 1.222, -9.927], [-15.914, 5.673, -10.016], [-8.088, 5.611, -9.889], [-0.111, 5.59, -9.914], [-6.119, 1.368, -9.696], [-14.013, 2.811, -8.055], [-18.013, 2.79, -8.048], [-10.072, 2.862, -7.987], [-2.028, 2.854, -7.981], [-3.991, 4.321, -8.134], [-5.997, 2.949, -7.891], [-12.046, 4.284, -8.066], [-16.002, 4.213, -8.052], [-8.067, 4.208, -7.952], [-20.04, 4.158, -7.983], [-12.029, 0.0, -6.015], [-14.034, 1.418, -6.015], [-8.019, 0.0, -6.015], [-10.024, 1.418, -6.015], [-4.01, 0.0, -6.015], [-6.015, 1.418, -6.015], [0.0, 0.0, -6.015], [-2.005, 1.418, -6.015], [-16.039, 0.0, -6.015], [-18.044, 1.418, -6.015], [-10.024, 2.835, -4.01], [-12.029, 4.253, -4.01], [-6.015, 2.835, -4.01], [-8.019, 4.253, -4.01], [-2.005, 2.835, -4.01], [-4.01, 4.253, -4.01], [-18.044, 2.835, -4.01], [0.0, 4.253, -4.01], [-14.034, 2.835, -4.01], [-16.039, 4.253, -4.01], [-8.019, 0.0, -2.005], [-10.024, 1.418, -2.005], [-4.01, 0.0, -2.005], [-6.015, 1.418, -2.005], [0.0, 0.0, -2.005], [-2.005, 1.418, -2.005], [-16.039, 0.0, -2.005], [-18.044, 1.418, -2.005], [-12.029, 0.0, -2.005], [-14.034, 1.418, -2.005], [-6.015, 2.835, 0.0], [-8.019, 4.253, 0.0], [-2.005, 2.835, 0.0], [-4.01, 4.253, 0.0], [-18.044, 2.835, 0.0], [0.0, 4.253, 0.0], [-14.034, 2.835, 0.0], [-16.039, 4.253, 0.0], [-10.024, 2.835, 0.0], [-12.029, 4.253, 0.0], [-4.01, 0.0, 2.005], [-6.015, 1.418, 2.005], [0.0, 0.0, 2.005], [-2.005, 1.418, 2.005], [-16.039, 0.0, 2.005], [-18.044, 1.418, 2.005], [-12.029, 0.0, 2.005], [-14.034, 1.418, 2.005], [-8.019, 0.0, 2.005], [-10.024, 1.418, 2.005], [-2.005, 2.835, 4.01], [-4.01, 4.253, 4.01], [-18.044, 2.835, 4.01], [0.0, 4.253, 4.01], [-14.034, 2.835, 4.01], [-16.039, 4.253, 4.01], [-10.024, 2.835, 4.01], [-12.029, 4.253, 4.01], [-6.015, 2.835, 4.01], [-8.019, 4.253, 4.01], [0.0, 0.0, 6.015], [-2.005, 1.418, 6.015], [-16.039, 0.0, 6.015], [-18.044, 1.418, 6.015], [-12.029, 0.0, 6.015], [-14.034, 1.418, 6.015], [-8.019, 0.0, 6.015], [-10.024, 1.418, 6.015], [-4.01, 0.0, 6.015], [-6.015, 1.418, 6.015], [-8.013, 4.151, 7.968], [-16.111, 4.218, 7.985], [-3.99, 4.215, 8.009], [-20.026, 4.301, 8.075], [-14.04, 2.956, 7.911], [-12.004, 4.305, 8.11], [-10.046, 2.84, 7.988], [-1.97, 2.889, 7.992], [-5.996, 2.786, 8.041], [-18.075, 2.794, 8.057], [-14.09, 1.325, 9.67], [-8.147, 5.594, 9.88], [-16.101, 5.633, 9.935], [-3.895, 5.676, 9.944], [-0.054, 5.797, 10.045], [-6.016, 1.202, 9.912], [-9.979, 1.493, 10.003], [-12.007, 5.77, 10.154], [-2.022, 1.569, 10.072], [-18.024, 1.466, 10.178], [-14.364, 1.964, 11.909], [-0.545, 4.589, 12.188], [-8.841, 1.884, 12.226], [-6.273, 1.916, 12.206], [-3.476, 4.694, 12.257], [-16.098, 4.636, 12.269], [-8.825, 4.704, 12.324], [-6.188, 4.516, 12.344], [-2.041, 2.308, 12.447], [-17.76, 2.472, 12.497], [-12.51, 5.739, 12.61], [-12.21, 3.172, 12.699], [-4.858, 0.343, 13.975], [-4.672, 3.088, 13.967], [-14.978, 0.493, 14.019], [-19.826, 3.153, 14.027], [-14.802, 3.299, 14.034], [-19.891, 0.482, 14.031], [-9.97, 3.226, 14.085], [-10.022, 0.359, 14.114], [-17.407, 4.566, 14.566], [-2.237, 4.689, 14.61], [-7.372, 4.611, 14.691], [-7.4, 1.792, 14.725], [-12.338, 1.709, 14.857], [-12.492, 4.555, 14.944], [-17.298, 1.729, 14.943], [-2.327, 1.805, 14.913], [-6.07, 3.184, 15.551], [-16.148, 3.287, 15.649], [-18.61, 0.288, 15.631], [-8.625, 0.357, 15.628], [-3.575, 0.302, 15.617], [-1.068, 3.263, 15.648], [-13.712, 0.39, 15.703], [-11.155, 3.17, 15.774], [-4.846, 4.59, 16.515], [-4.857, 1.747, 16.547], [-9.854, 4.601, 16.591], [-14.904, 1.826, 16.618], [-19.893, 1.763, 16.589], [-9.855, 1.778, 16.611], [-14.895, 4.632, 16.626], [-19.867, 4.618, 16.587], [-2.35, 3.197, 17.352], [-7.349, 3.193, 17.287], [-12.398, 3.227, 17.448], [-17.407, 3.22, 17.39], [-2.354, 0.358, 17.363], [-7.337, 0.369, 17.315], [-12.404, 0.373, 17.45], [-17.398, 0.391, 17.383], [-1.109, 4.618, 18.286], [-6.118, 4.606, 18.242], [-11.107, 4.638, 18.32], [-16.17, 4.64, 18.321], [-3.608, 1.781, 18.266], [-8.574, 1.791, 18.284], [-13.646, 1.799, 18.338], [-18.65, 1.795, 18.303], [-19.921, 0.38, 19.192], [-4.871, 0.362, 19.162], [-9.856, 0.389, 19.204], [-14.901, 0.38, 19.219], [-19.91, 3.212, 19.201], [-4.86, 3.206, 19.165], [-9.836, 3.216, 19.206], [-14.906, 3.221, 19.21], [-2.356, 1.772, 19.979], [-7.338, 1.756, 19.981], [-12.364, 1.787, 20.032], [-17.405, 1.786, 20.01], [-2.369, 4.608, 19.997], [-7.361, 4.604, 19.978], [-12.366, 4.629, 20.034], [-17.418, 4.619, 20.022], [-3.619, 0.363, 20.883], [-8.602, 0.36, 20.905], [-13.631, 0.375, 20.921], [-18.673, 0.372, 20.905], [-1.119, 3.2, 20.905], [-6.115, 3.196, 20.887], [-11.099, 3.205, 20.913], [-16.16, 3.21, 20.92], [-19.901, 4.608, 21.822], [-4.859, 4.606, 21.792], [-9.838, 4.603, 21.825], [-14.892, 4.63, 21.803], [-19.919, 1.779, 21.805], [-4.859, 1.777, 21.784], [-9.858, 1.773, 21.815], [-14.886, 1.8, 21.801], [-2.371, 3.213, 22.613], [-7.366, 3.192, 22.607], [-12.359, 3.23, 22.62], [-17.427, 3.222, 22.615], [-2.358, 0.36, 22.597], [-7.359, 0.37, 22.616], [-12.354, 0.386, 22.618], [-17.429, 0.391, 22.625], [-1.089, 4.622, 23.517], [-6.116, 4.61, 23.509], [-11.08, 4.639, 23.525], [-16.174, 4.643, 23.503], [-3.602, 1.774, 23.505], [-8.622, 1.774, 23.54], [-13.617, 1.815, 23.502], [-18.685, 1.809, 23.529], [-19.909, 0.38, 24.461], [-4.842, 0.342, 24.412], [-9.86, 0.374, 24.504], [-14.91, 0.399, 24.359], [-19.913, 3.225, 24.48], [-4.872, 3.179, 24.4], [-9.834, 3.218, 24.477], [-14.906, 3.226, 24.373]]}, "structure_relaxed_in_r2scan": {"lattice_angstrom": [[0.0, 5.671, 0.0], [-20.049, 0.0, 0.0], [9.644, 2.765, 41.796]], "species": ["Mo", "Mo", "Mo", "Mo", "Mo", "Mo", "Mo", "Mo", "C", "C", "C", "C", "C", "C", "C", "C", "Mo", "Mo", "Mo", "Mo", "Mo", "Mo", "Mo", "Mo", "Mo", "Mo", "Mo", "Mo", "Mo", "Mo", "Mo", "Mo", "As", "As", "Ga", "Ga", "As", "As", "As", "Ga", "Ga", "As", "As", "Ga", "As", "As", "Ga", "As", "Ga", "As", "Ga", "Ga", "Ga", "As", "Ga", "Ga", "Ga", "Ga", "As", "Ga", "As", "As", "As", "As", "Ga", "As", "Ga", "As", "Ga", "As", "Ga", "As", "Ga", "As", "Ga", "As", "Ga", "As", "Ga", "As", "Ga", "As", "Ga", "As", "Ga", "As", "Ga", "As", "Ga", "As", "Ga", "As", "Ga", "As", "Ga", "As", "Ga", "As", "Ga", "As", "Ga", "As", "Ga", "As", "Ga", "As", "Ga", "As", "Ga", "As", "Ga", "As", "Ga", "As", "Ga", "As", "Ga", "As", "Ga", "As", "Ga", "As", "Ga", "As", "Ga", "As", "Ga", "As", "Ga", "As", "Ga", "As", "Ga", "As", "As", "As", "As", "As", "Ga", "As", "Ga", "Ga", "Ga", "Ga", "As", "Ga", "Ga", "Ga", "Ga", "As", "As", "Ga", "As", "As", "Ga", "As", "Ga", "Ga", "As", "As", "As", "As", "Ga", "Ga", "Ga", "As", "Mo", "Mo", "Mo", "Mo", "Mo", "Mo", "Mo", "Mo", "Mo", "Mo", "Mo", "Mo", "Mo", "Mo", "Mo", "Mo", "C", "C", "C", "C", "C", "C", "C", "C", "Mo", "Mo", "Mo", "Mo", "Mo", "Mo", "Mo", "Mo", "Mo", "Mo", "Mo", "Mo", "Mo", "Mo", "Mo", "Mo", "C", "C", "C", "C", "C", "C", "C", "C", "Mo", "Mo", "Mo", "Mo", "Mo", "Mo", "Mo", "Mo", "Mo", "Mo", "Mo", "Mo", "Mo", "Mo", "Mo", "Mo", "C", "C", "C", "C", "C", "C", "C", "C", "Mo", "Mo", "Mo", "Mo", "Mo", "Mo", "Mo", "Mo", "Mo", "Mo", "Mo", "Mo", "Mo", "Mo", "Mo", "Mo", "C", "C", "C", "C", "C", "C", "C", "C", "Mo", "Mo", "Mo", "Mo", "Mo", "Mo", "Mo", "Mo"], "cartesian_positions_angstrom": [[-11.936, 4.671, -16.608], [-11.951, 1.857, -16.6], [-17.014, 1.812, -16.577], [-1.949, 1.869, -16.618], [-1.905, 4.707, -16.621], [-6.994, 1.912, -16.581], [-6.962, 4.753, -16.575], [-16.96, 4.642, -16.572], [-3.226, 3.313, -15.77], [-13.226, 3.337, -15.693], [-5.71, 0.507, -15.707], [-15.73, 0.393, -15.67], [-0.679, 0.457, -15.637], [-18.232, 3.278, -15.583], [-8.226, 3.408, -15.602], [-10.697, 0.381, -15.597], [-14.498, 1.891, -14.946], [-9.472, 1.924, -14.881], [-4.438, 1.895, -14.862], [-4.464, 4.736, -14.86], [-19.526, 1.876, -14.704], [-19.495, 4.708, -14.67], [-14.431, 4.764, -14.726], [-9.344, 4.8, -14.487], [-2.022, 3.306, -14.12], [-2.068, 0.448, -14.102], [-12.066, 0.437, -14.099], [-6.784, 3.379, -14.077], [-11.982, 3.193, -14.052], [-16.843, 3.137, -14.007], [-16.954, 0.416, -13.994], [-6.892, 0.553, -14.004], [-4.468, 0.39, -12.678], [-4.273, 3.314, -12.647], [-14.081, 2.441, -12.476], [-10.406, 1.842, -12.431], [-18.255, 4.569, -12.326], [-15.45, 4.717, -12.359], [-0.904, 4.765, -12.313], [-0.901, 1.947, -12.238], [-18.328, 1.931, -12.212], [-7.978, 4.708, -12.266], [-11.316, 4.689, -12.183], [-6.714, 2.143, -11.905], [-13.975, 1.483, -10.149], [-9.967, 1.481, -10.032], [-4.022, 5.937, -10.109], [-1.928, 1.526, -9.991], [-11.943, 5.725, -9.999], [-18.05, 1.245, -9.913], [-15.928, 5.664, -10.05], [-8.099, 5.58, -9.933], [-0.104, 5.595, -9.885], [-6.154, 1.392, -9.732], [-14.023, 2.808, -8.058], [-18.008, 2.805, -8.035], [-10.06, 2.852, -7.999], [-2.038, 2.864, -7.979], [-4.001, 4.333, -8.122], [-6.006, 2.943, -7.908], [-12.048, 4.262, -8.031], [-16.006, 4.23, -8.049], [-8.064, 4.217, -7.95], [-20.04, 4.163, -7.958], [-12.029, 0.0, -6.015], [-14.034, 1.418, -6.015], [-8.019, 0.0, -6.015], [-10.024, 1.418, -6.015], [-4.01, 0.0, -6.015], [-6.015, 1.418, -6.015], [0.0, 0.0, -6.015], [-2.005, 1.418, -6.015], [-16.039, 0.0, -6.015], [-18.044, 1.418, -6.015], [-10.024, 2.835, -4.01], [-12.029, 4.253, -4.01], [-6.015, 2.835, -4.01], [-8.019, 4.253, -4.01], [-2.005, 2.835, -4.01], [-4.01, 4.253, -4.01], [-18.044, 2.835, -4.01], [0.0, 4.253, -4.01], [-14.034, 2.835, -4.01], [-16.039, 4.253, -4.01], [-8.019, 0.0, -2.005], [-10.024, 1.418, -2.005], [-4.01, 0.0, -2.005], [-6.015, 1.418, -2.005], [0.0, 0.0, -2.005], [-2.005, 1.418, -2.005], [-16.039, 0.0, -2.005], [-18.044, 1.418, -2.005], [-12.029, 0.0, -2.005], [-14.034, 1.418, -2.005], [-6.015, 2.835, 0.0], [-8.019, 4.253, 0.0], [-2.005, 2.835, 0.0], [-4.01, 4.253, 0.0], [-18.044, 2.835, 0.0], [0.0, 4.253, 0.0], [-14.034, 2.835, 0.0], [-16.039, 4.253, 0.0], [-10.024, 2.835, 0.0], [-12.029, 4.253, 0.0], [-4.01, 0.0, 2.005], [-6.015, 1.418, 2.005], [0.0, 0.0, 2.005], [-2.005, 1.418, 2.005], [-16.039, 0.0, 2.005], [-18.044, 1.418, 2.005], [-12.029, 0.0, 2.005], [-14.034, 1.418, 2.005], [-8.019, 0.0, 2.005], [-10.024, 1.418, 2.005], [-2.005, 2.835, 4.01], [-4.01, 4.253, 4.01], [-18.044, 2.835, 4.01], [0.0, 4.253, 4.01], [-14.034, 2.835, 4.01], [-16.039, 4.253, 4.01], [-10.024, 2.835, 4.01], [-12.029, 4.253, 4.01], [-6.015, 2.835, 4.01], [-8.019, 4.253, 4.01], [0.0, 0.0, 6.015], [-2.005, 1.418, 6.015], [-16.039, 0.0, 6.015], [-18.044, 1.418, 6.015], [-12.029, 0.0, 6.015], [-14.034, 1.418, 6.015], [-8.019, 0.0, 6.015], [-10.024, 1.418, 6.015], [-4.01, 0.0, 6.015], [-6.015, 1.418, 6.015], [-8.011, 4.164, 7.945], [-16.099, 4.212, 7.979], [-4.0, 4.244, 8.019], [-20.043, 4.259, 8.03], [-14.036, 2.934, 7.935], [-12.017, 4.322, 8.107], [-10.053, 2.86, 7.984], [-2.001, 2.879, 7.999], [-5.991, 2.805, 8.031], [-18.067, 2.789, 8.054], [-14.131, 1.341, 9.722], [-8.141, 5.613, 9.852], [-16.093, 5.555, 9.991], [-3.92, 5.681, 9.996], [-0.091, 5.747, 9.972], [-6.033, 1.247, 9.917], [-9.965, 1.518, 9.986], [-12.016, 5.793, 10.165], [-2.022, 1.555, 10.066], [-18.046, 1.38, 10.104], [-14.434, 1.967, 11.978], [-0.499, 4.72, 12.209], [-8.869, 1.878, 12.226], [-6.212, 1.896, 12.237], [-3.456, 4.676, 12.287], [-15.979, 4.625, 12.336], [-8.856, 4.746, 12.306], [-6.169, 4.544, 12.337], [-1.854, 2.151, 12.492], [-18.169, 2.045, 12.48], [-12.43, 5.775, 12.585], [-12.174, 3.181, 12.664], [-4.817, 0.376, 14.01], [-4.689, 3.109, 14.001], [-14.918, 0.507, 14.075], [-19.848, 3.253, 14.07], [-14.724, 3.327, 14.107], [-19.903, 0.584, 14.083], [-9.92, 3.269, 14.116], [-9.954, 0.391, 14.172], [-17.346, 4.591, 14.563], [-2.223, 4.757, 14.606], [-7.325, 4.656, 14.688], [-7.391, 1.839, 14.694], [-12.263, 1.719, 14.811], [-12.458, 4.571, 14.911], [-17.254, 1.762, 14.91], [-2.374, 1.884, 14.966], [-6.07, 3.216, 15.585], [-16.111, 3.32, 15.665], [-18.551, 0.319, 15.618], [-8.553, 0.398, 15.66], [-3.542, 0.319, 15.652], [-1.07, 3.337, 15.672], [-13.62, 0.432, 15.706], [-11.127, 3.21, 15.763], [-4.797, 4.595, 16.578], [-4.851, 1.759, 16.566], [-9.79, 4.62, 16.639], [-14.887, 1.837, 16.631], [-19.884, 1.811, 16.59], [-9.837, 1.802, 16.634], [-14.838, 4.665, 16.624], [-19.824, 4.67, 16.601], [-2.346, 3.265, 17.385], [-7.327, 3.259, 17.317], [-12.357, 3.278, 17.44], [-17.392, 3.281, 17.382], [-2.304, 0.434, 17.394], [-7.302, 0.433, 17.363], [-12.345, 0.442, 17.433], [-17.329, 0.447, 17.373], [-1.07, 4.666, 18.292], [-6.076, 4.644, 18.251], [-11.076, 4.677, 18.312], [-16.124, 4.673, 18.306], [-3.591, 1.827, 18.27], [-8.547, 1.838, 18.293], [-13.602, 1.844, 18.323], [-18.616, 1.834, 18.282], [-19.889, 0.44, 19.2], [-4.847, 0.418, 19.196], [-9.832, 0.43, 19.223], [-14.867, 0.435, 19.21], [-19.866, 3.256, 19.214], [-4.815, 3.245, 19.204], [-9.81, 3.254, 19.23], [-14.858, 3.266, 19.225], [-2.329, 1.815, 19.978], [-7.308, 1.803, 19.989], [-12.328, 1.816, 20.016], [-17.357, 1.805, 19.979], [-2.331, 4.644, 20.008], [-7.326, 4.651, 19.974], [-12.337, 4.658, 20.022], [-17.39, 4.636, 20.003], [-3.579, 0.403, 20.895], [-8.576, 0.402, 20.908], [-13.595, 0.404, 20.908], [-18.629, 0.406, 20.899], [-1.077, 3.239, 20.908], [-6.087, 3.241, 20.896], [-11.071, 3.239, 20.916], [-16.132, 3.237, 20.91], [-19.839, 4.629, 21.834], [-4.831, 4.655, 21.804], [-9.808, 4.636, 21.833], [-14.846, 4.646, 21.801], [-19.906, 1.79, 21.802], [-4.824, 1.821, 21.793], [-9.843, 1.804, 21.834], [-14.863, 1.816, 21.788], [-2.351, 3.269, 22.598], [-7.338, 3.229, 22.607], [-12.352, 3.265, 22.597], [-17.401, 3.274, 22.611], [-2.306, 0.409, 22.59], [-7.326, 0.399, 22.594], [-12.306, 0.42, 22.6], [-17.371, 0.435, 22.592], [-1.055, 4.663, 23.522], [-6.097, 4.658, 23.521], [-11.057, 4.665, 23.522], [-16.129, 4.686, 23.497], [-3.569, 1.827, 23.519], [-8.587, 1.804, 23.55], [-13.597, 1.844, 23.493], [-18.637, 1.836, 23.517], [-19.878, 0.428, 24.445], [-4.835, 0.408, 24.403], [-9.843, 0.425, 24.49], [-14.886, 0.456, 24.37], [-19.847, 3.266, 24.458], [-4.854, 3.241, 24.379], [-9.802, 3.27, 24.457], [-14.842, 3.294, 24.381]]}}], "notes_on_the_results": {"notes": ["at electron barriers under 0.23 eV the Fermi level is inside r²SCAN's own conduction band, whose electrons may hold the barrier up", "the search could add or remove atoms at the chemical potentials given, as if from a reservoir, and the interface energy includes what that gained; had the two crystals been their only source, with pure elements left over, the same cells would give 2.00 J/m², or less if those elements reacted in turn", "the calculated gap is 0.2 to 0.4 eV narrower than the measured one"]}, "run_times": ["structure search with the learned potential PET-MAD, 4 runs (209 to 313 atoms): 916 to 1,357 s each on 16 vCPUs (AMD EPYC).", "r²SCAN relaxation in our DFT code, 2 runs (209 to 270 atoms): 462 to 732 s each on 60 vCPUs (AMD EPYC, Intel Xeon).", "r²SCAN single point in our DFT code (209 atoms): 1,171 s on 60 vCPUs (Intel Xeon).", "r²SCAN single point in our DFT code (270 atoms): 717 s on 60 vCPUs (Intel Xeon)."]}